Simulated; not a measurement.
{"formula": "Pd4Au5Zn", "space_group": "P4/mmm", "property": "electric field gradients and quadrupole couplings", "method": {"name": "r²SCAN", "program": "our DFT code", "known_error": "These runs use's own PAW data, which differ from the ground state's."}, "notes": ["The gradients are for atoms at rest. Vzz is the tensor's principal value of largest size. A coupling is the size of eQVzz/h, for the isotope's tabulated quadrupole moment Q (Stone, IAEA, INDC(NDS)-0833, 2021). A site's number counts its element's sites in the structure's order.", "Spin–orbit coupling is left out, which can move the gradients at and beside Au. In our tests it moved some heavy elements' by next to nothing, and Bi's in Bi₂Se₃ by over half."], "caution": "Some of these results are doubtful; see the notes after them.", "values": {"sites": {"Pd1": {"Vzz_1e21_V_per_m2": -0.61, "asymmetry": 0.0, "isotope": "105Pd", "quadrupole_coupling_size_MHz": 9.78, "highest_NQR_line_MHz": 2.93}, "Pd2": {"Vzz_1e21_V_per_m2": 1.3, "asymmetry": 0.0, "isotope": "105Pd", "quadrupole_coupling_size_MHz": 20.7, "highest_NQR_line_MHz": 6.22}, "Au1": {"Vzz_1e21_V_per_m2": -1.39, "asymmetry": 0.0, "Vzz_axis": "along c", "isotope": "197Au", "quadrupole_coupling_size_MHz": 18.3, "highest_NQR_line_MHz": 9.16}, "Au2": {"Vzz_1e21_V_per_m2": -0.72, "asymmetry": 0.0, "Vzz_axis": "along c", "isotope": "197Au", "quadrupole_coupling_size_MHz": 9.58, "highest_NQR_line_MHz": 4.79}, "Au3": {"Vzz_1e21_V_per_m2": 3.98, "asymmetry": 0.0, "Vzz_axis": "along c", "isotope": "197Au", "quadrupole_coupling_size_MHz": 52.7, "highest_NQR_line_MHz": 26.3}, "Zn": {"Vzz_1e21_V_per_m2": -0.83, "asymmetry": 0.0, "isotope": "67Zn", "quadrupole_coupling_size_MHz": 2.45, "highest_NQR_line_MHz": 0.734}}}, "structure": {"cell": {"a": 2.958, "c": 18.328}, "sites": [["Pd", "2g", 0, 0, 0.1017], ["Pd", "2g", 0, 0, 0.305], ["Au", "1c", 0.5, 0.5, 0], ["Au", "2h", 0.5, 0.5, 0.2031], ["Au", "2h", 0.5, 0.5, 0.4073], ["Zn", "1b", 0, 0, 0.5]], "relaxed_in": "r²SCAN", "starting_structure": "a calculated one from the Alexandria database"}, "ground_state": {"method": "r²SCAN", "program": "our DFT code", "energy_above_hull_meV_per_atom": 80, "magnetic_order": "none"}, "notes_on_the_results": {"notes": ["At Au2, a coarser mesh of k-points changes the gradient by 9%.", "At Au3, a coarser mesh of k-points changes the gradient by 6%.", "By Löwdin's projections in our DFT code, Au1's d orbitals hold 9.73 electrons, and dxy + dx²−y² − (dxz + dyz)/2 − dz² is −0.01, with z along the axis of Vzz; Au2's d orbitals hold 9.74 electrons, and dxy + dx²−y² − (dxz + dyz)/2 − dz² is −0.01, with z along the axis of Vzz; Au3's d orbitals hold 9.76 electrons, and dxy + dx²−y² − (dxz + dyz)/2 − dz² is +0.01, with z along the axis of Vzz. These counts move charge from anions to cations, so they compare only between sites with like neighbours, and to about 0.03 electron. A positive imbalance makes Vzz more positive, but uneven p orbitals, which aren't counted, often outweigh it.", "The gradient at Pd1 and Pd2 is what is left of large parts that cancel. In our repeats of gradients over 0.3 × 10²¹ V/m² that passed our other checks, our DFT code's and VASP's sizes differed by over a quarter at 3 of 36 sites of Pd.", "The gradient at Au1, Au2 and Au3 is less sure than the known error says. Those of linear gold(I) were 11 to 38% too small, and those of square-planar gold(III) up to 1.9 mm/s off, most of all where the measured one is near zero.", "At Pd1, Pd2 and Zn, a coarser mesh of k-points may change the gradient by up to a quarter, or by 0.04 × 10²¹ V/m² where it is small."]}, "run_times": {"this_property": ["Our DFT code, r²SCAN single point with electric field gradients (10 atoms, 2,352 k-points): 2.1 min on 4 vCPUs (Intel Xeon).", "Our DFT code, r²SCAN single point with electric field gradients on a coarser k-mesh as a check (10 atoms, 1,156 k-points): 89 s on 4 vCPUs (Intel Xeon).", "Our DFT code, r²SCAN single point (10 atoms, 576 k-points): 20 s on 4 vCPUs (AMD EPYC).", "Together these used 16 vCPU-minutes."]}}